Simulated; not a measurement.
{"formula": "Dy2S3", "space_group": "Pnma", "property": "band gap", "method": {"name": "HSE06, without phonons or spin–orbit coupling", "program": "our DFT code", "known_error": "In our tests on six semiconductors with 4f electrons in the core, HSE06's gap was narrower than the measured one, mostly an edge of absorption, by 0.35 eV on average and by up to 0.6."}, "notes": ["Real 4f levels can lie within the gap, and absorb light below it.", "The remaining notes are on the crystal's structure and ground state.", "A real form can lie above another if it is made at high pressure or temperature. DFT can also misrank two forms, as r²SCAN puts rutile above anatase, and hcp Co above bcc.", "Dy is calculated as trivalent, with its 4f electrons held in the core, so their moment and levels are left out. Its PAW file is pslibrary's, regenerated with an added f projector that was set by agreement with VASP."], "caution": "The crystal's structure or ground state is in some doubt; see the notes after the results.", "values": {"band_gap_eV": 1.34, "gap_type": "direct", "valence_top_at": "Γ", "conduction_bottom_at": "Γ", "least_direct_gap_eV": 1.34}, "measured": ["Measured: band gap 1.77 eV (orthorhombic)."], "structure": {"cell": {"a": 10.617, "b": 3.862, "c": 10.468}, "sites": [["Dy", "4c", 0.0102, 0.25, 0.1866], ["Dy", "4c", 0.1918, 0.25, 0.5039], ["S", "4c", 0.1191, 0.25, 0.9444], ["S", "4c", 0.2727, 0.25, 0.1955], ["S", "4c", 0.4539, 0.25, 0.873]], "relaxed_in": "r²SCAN", "starting_structure": "a measured one from the Crystallography Open Database"}, "ground_state": {"method": "r²SCAN", "program": "our DFT code", "energy_above_hull_meV_per_atom": 7, "band_gap_eV": 0.89, "magnetic_order_without_4f_moments": "none"}, "notes_on_the_results": {"notes": ["The remaining notes are on the crystal's structure and ground state.", "The crystal lies 7 meV per atom above another structure of this formula, one built by analogy with a form of Tm₂S₃, in space group Ia-3."]}, "run_times": {"this_property": ["Our DFT code, HSE06 single point (20 atoms, 32 k-points): 72 s on 32 vCPUs (AMD EPYC)."]}}